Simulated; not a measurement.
{"formula": "US2Cl2", "space_group": "C2/m", "property": "orbital make-up of the electronic states", "method": {"name": "r²SCAN+rVV10, with Löwdin's projections of the states", "program": "our DFT code", "known_error": "In our tests on 61 crystals, our DFT code and VASP agreed within 0.05 eV on a centre and 1 point on a share nine times in ten, but another choice of orbitals often changes a share by 10 to 60% of itself, and typically moves a centre by 0.1 eV, or by 0.3 for an early metal's d and 0.7 for a metal's p."}, "notes": ["Our DFT code projects the states on free atoms' orbitals, made orthogonal by Löwdin's method, and our own script averages over energy, so counts and shares are approximate.", "A shell's centre is the mean energy of the middle 80% of its filled states, over all its element's atoms, and its marks are the means around their 10% and 90% points. Its count includes its share of the bonds, so a formally empty shell has one too.", "Energies are from the valence-band top, and states are counted down to −12 eV, or −17 for U 6d, S 3p and Cl 3p. A shell may have gaps between its marks, so its centre is a mean and needn't be a level. Weight in a distant band can pull a mark far out, and the centre too.", "In reality the 5f states of U are much changed by spin–orbit coupling and by correlation, which are left out, so their figures are only a rough guide.", "The shares of the highest filled and the lowest empty state are means over any states that are degenerate with them. Those within 0.3 eV can differ, since a flatter band nearby can outweigh that state.", "The rest of the states lies in shells that aren't named, such as most elements' outer s, or in no orbital, as between the atoms. Most metals' empty p shells aren't projected on, so their neighbours' counts and shares take in part of that weight.", "The d shell of U is wide enough to take in part of the neighbours' states, so its weight in the filled states can be too high.", "The remaining notes are on the crystal's structure and ground state.", "A partly filled 5f shell has several states in r²SCAN, and a calculation can end in one that is up to 0.1 eV per atom above the lowest, with another gap and another ranking of the magnetic orders.", "The ground state's moments on uranium are the spins alone, without the orbital moments that spin–orbit coupling brings. The real moments on uranium, and their order, may be quite different, or they may vanish.", "r²SCAN puts the filled 5f levels of uranium too high and the empty ones too low, so the real gap may be much wider than r²SCAN's, as it was by 1.5 to 2 eV in our tests of three dioxides.", "r²SCAN+rVV10 can choose the wrong magnetic order, or give one to a crystal that really has none."], "values": {"filled_shells": {"U 6d": {"electrons_per_atom": 2.2, "centre_eV": null, "lower_mark_eV": null, "upper_mark_eV": -1.4}, "U 5f": {"electrons_per_atom": 2.9, "centre_eV": -0.61, "lower_mark_eV": -3.3, "upper_mark_eV": 0.0}, "S 3p": {"electrons_per_atom": 4.1, "centre_eV": -3.12, "lower_mark_eV": -5.9, "upper_mark_eV": -0.9}, "Cl 3p": {"electrons_per_atom": 5.3, "centre_eV": -3.62, "lower_mark_eV": -4.8, "upper_mark_eV": -2.7}}, "shares_within_0.3_eV_of_the_valence_band_top_percent": {"U 5f": 93, "Cl 3p": 3, "S 3p": 2, "U 6d": 1, "the rest": 1}, "shares_within_0.3_eV_of_the_conduction_band_bottom_percent": {"U 5f": 80, "S 3p": 10, "U 6d": 5, "Cl 3p": 4, "the rest": 1}, "shares_of_the_highest_filled_state_percent": {"U 5f": 92, "Cl 3p": 5, "S 3p": 2, "U 6d": 1, "the rest": 1}, "shares_of_the_lowest_empty_state_percent": {"U 5f": 75, "S 3p": 11, "U 6d": 8, "Cl 3p": 4, "the rest": 2}}, "structure": {"cell": {"a": 6.775, "b": 12.697, "c": 6.672, "beta": 112.14}, "sites": [["U", "4g", 0, 0.1467, 0], ["S", "4i", 0.1406, 0, 0.3308], ["S", "4i", 0.3265, 0, 0.1471], ["Cl", "8j", 0.2322, 0.2046, 0.7516]], "relaxed_in": "r²SCAN+rVV10", "starting_structure": "a calculated one, made by putting other elements into a structure from the Materials Project or the Crystallography Open Database and relaxing it with the learned potential PET-OMat"}, "ground_state": {"method": "r²SCAN+rVV10", "program": "our DFT code", "energy_above_hull_meV_per_atom": 0, "magnetic_order": "antiferromagnetic"}, "notes_on_the_results": {"notes": ["Part of U 6d lies far down, among the s bands, which pull its lower mark down to −15.3 eV, and can pull its centre too, which comes out at −5.52 eV, so neither is given as a value."]}, "run_times": {"this_property": ["Our DFT code, r²SCAN+rVV10 single point with density of states (20 atoms, 48 k-points, 405-point k-mesh for the density of states, spin-polarised): 2.0 min on 16 vCPUs (Intel Xeon)."]}}